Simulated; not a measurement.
{"formula": "Cu2ZnO4", "space_group": "Pbcm", "property": "orbital make-up of the electronic states", "method": {"name": "r²SCAN, with Löwdin's projections of the states", "program": "our DFT code", "known_error": "In our tests on 61 crystals, our DFT code and VASP agreed within 0.05 eV on a centre and 1 point on a share nine times in ten, but another choice of orbitals often changes a share by 10 to 60% of itself, and typically moves a centre by 0.1 eV, or by 0.3 for an early metal's d and 0.7 for a metal's p."}, "notes": ["Our DFT code projects the states on free atoms' orbitals, made orthogonal by Löwdin's method, and our own script averages over energy, so counts and shares are approximate.", "A shell's centre is the mean energy of the middle 80% of its filled states, over all its element's atoms, and its marks are the means around their 10% and 90% points. Its count includes its share of the bonds, so a formally empty shell has one too.", "What a shell has below the lowest energy that is counted, as in the 2s bands of N, O and F, is left out, so its count can be short.", "In our tests against measurement (in arXiv:1505.05245 and arXiv:2007.11150), r²SCAN put the d states of Zn and Cd 1.6 to 3.2 eV too high.", "Energies are from the valence-band top, and states are counted down to −12 eV, or −17 for Zn 3d. A shell may have gaps between its marks, so its centre is a mean and needn't be a level. Weight in a distant band can pull a mark far out, and the centre too.", "The shares of the highest filled and the lowest empty state are means over any states that are degenerate with them. Those within 0.3 eV can differ, since a flatter band nearby can outweigh that state.", "The rest of the states lies in shells that aren't named, such as most elements' outer s, or in no orbital, as between the atoms. Most metals' empty p shells aren't projected on, so their neighbours' counts and shares take in part of that weight.", "The remaining notes are on the crystal's structure and ground state.", "The gap of an oxide of Zn, Cd, In or tetravalent Sn in r²SCAN is often half the real one."], "values": {"filled_shells": {"Cu 3d": {"electrons_per_atom": 9.0, "centre_eV": -2.99, "lower_mark_eV": -5.6, "upper_mark_eV": -1.1}, "Zn 3d": {"electrons_per_atom": 9.9, "centre_eV": -4.77, "lower_mark_eV": -5.8, "upper_mark_eV": -3.2}, "O 2p": {"electrons_per_atom": 5.0, "centre_eV": -3.29, "lower_mark_eV": -6.2, "upper_mark_eV": -0.7}}, "shares_within_0.3_eV_of_the_valence_band_top_percent": {"O 2p": 67, "Cu 3d": 26, "Zn 3d": 5, "the rest": 2}, "shares_within_0.3_eV_of_the_conduction_band_bottom_percent": {"Cu 3d": 46, "O 2p": 45, "Zn 3d": 1, "the rest": 8}, "shares_of_the_highest_filled_state_percent": {"O 2p": 69, "Cu 3d": 22, "Zn 3d": 7, "the rest": 1}, "shares_of_the_lowest_empty_state_percent": {"Cu 3d": 51, "O 2p": 40, "the rest": 8}}, "structure": {"cell": {"a": 3.038, "b": 9.821, "c": 9.125}, "sites": [["Cu", "8e", 0.1563, 0.1152, 0.0691], ["Zn", "4d", 0.3636, 0.8482, 0.25], ["O", "4c", 0.5074, 0.25, 0], ["O", "4d", 0.1414, 0.2008, 0.25], ["O", "8e", 0.1344, 0.0436, 0.616]], "relaxed_in": "r²SCAN", "starting_structure": "a calculated one from the Materials Project"}, "ground_state": {"method": "r²SCAN", "program": "our DFT code", "energy_above_hull_meV_per_atom": 68, "magnetic_order": "none"}, "notes_on_the_results": {"notes": ["The remaining notes are on the crystal's structure and ground state.", "The crystal lies 68 meV per atom above another structure of this formula, one from the Materials Project in space group Fd-3m."]}, "run_times": {"this_property": ["Our DFT code, r²SCAN single point with density of states (28 atoms, 120 k-points, 648-point k-mesh for the density of states): 51 s on 16 vCPUs (AMD EPYC)."]}}